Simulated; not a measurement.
{"formula": "Ga7AlO12", "space_group": "P-1", "property": "point defect", "of": {"defect": "Ga on Al's site"}, "method": {"name": "r²SCAN supercell at one k-point, searched from several starting structures in PBEsol, corrected for its size, and set against HSE06's band edges", "program": "VASP 6.6.1, with our DFT code for the band edges and the permittivity, and pydefect 0.10.1 for the correction", "known_error": "This sort of defect wasn't checked systematically, but donors' levels deeper than 0.1 eV were 0.4 eV from measured ones on average, and anion vacancies' 0.6 eV; formation energies were 0.5 eV off for Schottky and Frenkel pairs, nearly all in halides, and a like calculation of neutral oxygen vacancies was 0.8 eV off."}, "notes": ["Charges from +2 to −2 were calculated, in a supercell of 120 atoms whose images lie 9.7 Å apart. There, at one mean-value k-point, away from Γ, VASP relaxed 14 defect structures with PBEsol, and then, with r²SCAN, the best at each charge that the defect held. A relaxation stops, often at its first step in the second functional, once it is predicted to gain under 4 meV more in the first or 8 meV in the second, and that gain is counted. One that runs out of steps may have up to 50 meV left. The size correction (after Kumagai and Oba) uses a static permittivity of 9.6 to 12.1 by axis.", "O₂ is taken as no richer than at 1000 K and 1 bar, and all else is at 0 K.", "An electron that might trap itself beside it wasn't sought. Only the nearest neighbours are listed, so longer bonds may be left out. HSE06 often makes so wide a gap too narrow, by a few tenths of an eV or, in the widest, by over 2 eV, so levels may lie further from one edge or both than is given, and one just inside the true gap may be missed. The edges' error also passes into the formation energies of charged states, and of those with a shallow or localised carrier.", "The remaining notes are on the crystal's structure and ground state.", "The gap in r²SCAN is typically 20 to 30% too narrow, by our tests."], "caution": "Some of these results are doubtful; see the notes after them.", "values": {"host_band_gap_eV": 4.38, "stable_charges": [0], "transition_levels": [], "formation_energy_with_fermi_level_at_valence_band_top_eV": {"0": 0.11}, "formation_energy_with_fermi_level_in_mid_gap_eV": 0.11, "growth_for_these_energies": {"favours_the_defect": "most", "chemical_potentials_from_elements_at_0_K_eV": {"Ga": -0.18, "Al": -3.23}, "in_equilibrium_with": ["solid Ga₂O₃ from the Materials Project"]}}, "structure": {"cell": {"a": 7.48, "b": 7.593, "c": 8.363, "alpha": 72.73, "beta": 75.3, "gamma": 67.4}, "sites": [["Ga", "2i", 0.0273, 0.291, 0.2881], ["Ga", "2i", 0.0935, 0.0899, 0.7048], ["Ga", "2i", 0.1635, 0.6586, 0.0444], ["Ga", "2i", 0.2259, 0.4576, 0.4614], ["Ga", "2i", 0.2768, 0.0415, 0.0368], ["Ga", "2i", 0.3427, 0.8434, 0.4545], ["Ga", "2i", 0.4102, 0.4113, 0.7969], ["Al", "2i", 0.4709, 0.21, 0.2102], ["O", "2i", 0.0376, 0.3103, 0.5267], ["O", "2i", 0.0516, 0.276, 0.0557], ["O", "2i", 0.1235, 0.8831, 0.618], ["O", "2i", 0.1249, 0.8677, 0.1315], ["O", "2i", 0.197, 0.4721, 0.6954], ["O", "2i", 0.2207, 0.4358, 0.2195], ["O", "2i", 0.2924, 0.0622, 0.2753], ["O", "2i", 0.3099, 0.0189, 0.8047], ["O", "2i", 0.3752, 0.6338, 0.3697], ["O", "2i", 0.3802, 0.6229, 0.878], ["O", "2i", 0.4496, 0.2231, 0.4359], ["O", "2i", 0.4619, 0.1936, 0.9779]], "relaxed_in": "r²SCAN", "starting_structure": "an ordered model of a disordered alloy, made by putting other elements into a structure from the Materials Project or the Crystallography Open Database and relaxing it with the learned potential PET-OMat"}, "ground_state": {"method": "r²SCAN", "program": "our DFT code", "energy_above_hull_meV_per_atom": 2, "magnetic_order": "none"}, "notes_on_the_results": {"notes": ["Aligned by the mean electrostatic potential, HSE06's valence-band top lies 0.85 eV below r²SCAN's, and its conduction-band bottom 0.31 eV above r²SCAN's, whose gap is 3.21 eV with the supercell's settings. Unless it is said below, a deep level stays put while those edges move, so its depth changes by that edge's shift.", "At a charge of 0, it has 6 O at 1.94 to 2.06 Å, where Al had 6 O at 1.87 to 2.00 Å. At a charge of +1 the defect has the localised hole. It is shared by two O, which close from 2.81 to 2.42 Å and hold 46% and 38% of its orbital.", "These energies put the crystal 2 meV per atom above its competing phases of other formulas, which is within the functional's error, so it is taken as level with them, which narrows the chemical potentials' range or fixes them.", "The following capture's numbers are only for information, and aren't settled, since the energy of one of its two charges isn't. At a charge of +1 the defect can capture an electron from the conduction-band bottom, which frees 3.73 eV. The atoms then move, by 2.1 amu^½ Å in mass-weighted distance, and give 1.14 eV to phonons, so the emission peaks at 2.59 eV. Of that relaxation, 0.30 eV is the correction for the cell's size, mostly for the ions' polarisation beyond it. The motion and its forces are only those within the cell. By the forces that set off that motion, the phonons' mean energy is 60 meV, and so the Huang–Rhys factor is 19. That makes the band 0.62 eV wide at half its height in the cold, and 0.68 eV at 300 K. The two states' parabolas cross 1.5 eV up, which is the classical barrier to capture without light. Any error in HSE06's gap passes into these energies.", "A hole traps itself beside it by 0.65 eV, and in the perfect crystal by 0.63 eV, so the defect hardly binds it, and the energy and levels at a charge of +1 aren't counted.", "These numbers aren't settled, and are only for information. With the Fermi level at the valence-band top, the formation energy came out at 1.02 eV at a charge of +2 and −0.54 eV at +1. A localised carrier's energy is from an orbital of the distorted cell without it, and moves with its band edge from r²SCAN to HSE06. Counted from the valence-band top, the runs put the level (+1/0) at 0.65 eV."]}, "run_times": {"this_property": ["Our DFT code, r²SCAN single point (40 atoms, 3×3×3 k-mesh): 16 s on 4 vCPUs (AMD EPYC 9R45).", "Our DFT code, HSE06 single point with band energies (40 atoms, 18 k-points, bands at 1 k-point): 4.1 min on 16 vCPUs (AMD EPYC).", "Our DFT code, r²SCAN single point with band energies (40 atoms, 48 k-points, bands at 4 k-points): 19 s on 16 vCPUs (AMD EPYC).", "Our DFT code, r²SCAN DFPT Γ-point phonons, permittivity and Born charges with their ground state (40 atoms, 3×3×3 k-mesh, further k-points of its own for the field's response): 4.3 min on 16 vCPUs (AMD EPYC).", "pydefect, finite-size charge corrections, 21 runs: 1 to 8 s each on 4 vCPUs (AMD EPYC), summing to 63 s.", "Its runs, timed or not, include those on the perfect crystal, and any on an element, but not those behind its hull of competing phases."]}}